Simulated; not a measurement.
{"formula": "LaCu2Al10", "space_group": "Fmmm", "property": "relaxed structure and formation energy", "method": {"name": "r²SCAN", "program": "dft", "known_error": "On alloys and other crystals with few anions or none in our tests, it missed measured formation enthalpies by 0.05 eV per atom and volumes by 1.5% on average. Its competing phases and elements may have used any of our builds. Put on one zero, their energies agreed within 0.13 meV per atom in nine of ten, but about one magnetic run in fifty ended in another state."}, "notes": ["A learned potential took the relaxation's first steps, and DFT finished it. No distortion of lower symmetry was looked for, except any that an order of spins or orbitals brings, so the crystal may be unstable against one.", "The hull is built from a list of measured and predicted phases of these elements, in the same method. Most of those were relaxed by a learned potential and then loosely by DFT, which in a few left the potential's cell as it was.", "In our tests the cohesive energies of 22 transition metals missed by 0.4 eV per atom on average, and a compound carries its elements' errors in proportion.", "The states at the Fermi level are averaged over about 0.1 eV.", "A label such as Al1 counts that element's sites, in the structure's order.", "The formation energy is relative to double hcp La, fcc Cu and fcc Al.", "Our list of phases has no other structure of this formula, so none was compared.", "The relaxed crystal is itself among the listed phases, one from the Materials Project."], "values": {"formation_energy_eV_per_atom": -0.217, "energy_above_hull_meV_per_atom": 40, "cohesive_energy_eV_per_atom": 3.88, "band_gap_eV": 0.0, "states_at_fermi_level_per_eV_per_atom": 0.4, "unenhanced_sommerfeld_coefficient_mJ_per_K2_per_mol_of_atoms": 0.94, "density_g_per_cm3": 4.09, "volume_Å3_per_atom": 16.75, "magnetic_order": "none", "dimensions_of_bonding": 3, "is_polar": false, "nearest_neighbours_Å": {"Cu–Al": 2.57, "Al–Al": 2.58, "La–Al": 3.26}, "neighbours": {"La": "16 Al (4 at 3.26, 8 at 3.35 and 4 at 3.37 Å) and 4 Cu at 3.63 Å", "Cu": "8 Al (4 at 2.57 and 4 at 2.68 Å), 2 Cu at 2.58 Å and 2 La at 3.63 Å [icosahedron]", "Al1": "10 Al (2 at 2.58, 4 at 2.72 and 4 at 2.93 Å) and 2 La at 3.37 Å [icosahedron]", "Al2": "2 Cu at 2.57 Å, 8 Al (7 at 2.72 to 2.83 and 1 at 3.28 Å) and 2 La at 3.35 Å [distorted icosahedron]", "Al3": "2 Cu at 2.68 Å, 11 Al at 2.69 to 3.21 Å and 1 La at 3.26 Å"}, "lowest_mixture_of_other_formulas": [{"formula": "LaCu2Al5", "space_group": "Immm", "share_of_atoms": 0.615, "formation_energy_eV_per_atom": -0.417, "structure_is_from": "Alexandria"}, {"formula": "Al", "share_of_atoms": 0.385}], "energy_above_that_mixture_meV_per_atom": 40}, "structure": {"cell": {"a": 5.152, "b": 12.469, "c": 13.561}, "sites": [["La", "4a", 0, 0, 0], ["Cu", "8d", 0.25, 0, 0.25], ["Al", "8e", 0.25, 0.25, 0], ["Al", "16m", 0, 0.1095, 0.379], ["Al", "16m", 0, 0.173, 0.1805]], "relaxed_in": "r²SCAN", "before_relaxation": {"source": "a calculated one from the Materials Project", "space_group": "Fmmm", "cell": {"a": 5.247, "b": 12.617, "c": 13.351}, "sites": [["La", "4a", 0, 0, 0], ["Cu", "8d", 0.25, 0, 0.25], ["Al", "8e", 0.25, 0.25, 0], ["Al", "16m", 0, 0.1086, 0.3833], ["Al", "16m", 0, 0.1722, 0.1801]]}}, "notes_on_the_results": {"notes": ["No moments survive from a start with parallel spins."]}, "run_times": {"relaxation_and_ground_state": ["The learned potential PET-MAD, first guess at the structure, which DFT may not use (13 atoms): 15 s on 4 vCPUs (Intel Xeon).", "r²SCAN single point, 3 runs (13 atoms): from 9 s (160 k-points, light settings) to 19 s (160 k-points, spin-polarised, light settings) on 4 vCPUs (AMD EPYC), summing to 40 s.", "r²SCAN single point (13 atoms, 384 k-points): 7 s on 16 vCPUs (AMD EPYC).", "r²SCAN relaxation, 2 runs (13 atoms): 9 s (192 k-points, 6 steps) and 13 s (384 k-points, 5 steps) on 16 vCPUs (AMD EPYC).", "r²SCAN single point with band energies (13 atoms, 256 k-points, bands at 199 k-points): 11 s on 16 vCPUs (AMD EPYC).", "Together these used 14 vCPU-minutes."]}}